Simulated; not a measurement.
{"material": "amorphous Hf₀.₉Be₀.₁O₁.₉ on GaN", "family": "amorphous insulators on GaN and silicon carbide", "design": {"channel": "GaN", "host": "Hf", "guest": "Be", "share": 0.1, "nitrogen": 0}, "what": "one periodic stack of amorphous Hf₀.₉Be₀.₁O₁.₉ and GaN(0001), with two interfaces", "formula": "Be4Ga120Hf33H18N120O79", "method": "Quenched from the melt with the learned potential PET-MAD, and partly relaxed in r²SCAN with the channel's inner planes held. The barriers use this stack's line-up, HSE06 edges for the channel, and dielectric-dependent PBE0 edges for the vibrating glass. The channel is two mirrored halves, whose backs are capped with hydrogen and face each other across a gap.", "check_against_measurements": {"summary": "Barriers for holes were compared with 18 photoemission values from three groups, mostly of simple oxides on GaN. A change of insulator within one group's values was 0.63 eV off, against 1.03 eV for predicting no change, but among the metal oxides alone it was hardly better than predicting no change. Barriers for electrons failed the same check (1.6 eV off, no better than no change), and oxynitrides, the interface's own dipole and the other properties are unchecked.", "properties": {"barrier for holes": {"bar": "missed, with an error in a change of 0.63 eV, where 0.5 was allowed and predicting no change gives 1.03", "least_change_taken_as_resolved": "0.65 eV"}}, "failed": {"barrier for electrons": "an error in a change of 1.63 eV, against a bar of 0.50 and 1.60 for predicting no change"}}, "known_limit": "Against 12 measured cases on GaN and SiC, ten of this method's conduction edges were within about 0.8 eV, as often high as low. MgO's was about 3 eV too low, and that of an oxide of Al and Ti 1.5 eV too high. So a change in the barrier for electrons between insulators was no better than predicting none.", "caveats": ["By our own rule, a cell is partly crystallised if its cations' strongest Bragg peak is over half a perfect crystal's. Glassy ones have 0.15 to 0.4 of it, and some lie between.", "The hybrid's gaps of these glasses can miss those of real films by about 2 eV either way. Silica's is 9.9 eV against a measured 8.9 (Afanas'ev and Stesmans, 2000), and MgO's barriers on GaN are 2.3 eV for holes and 0.1 for electrons, against a measured 1.2 and 2.8 (Supardan and colleagues, 2019)."], "against_photoemission": "This very pair wasn't compared. In the check's HfO₂ on GaN, the barrier for holes is 0.31 eV above the median of 2 series of measurements (whose values span 1.3 eV). This design may miss by another amount.", "quench_ps": 13.8, "partly_crystallised": false, "strongest_bragg_peak_of_the_cations": 0.247, "barriers_ev": {"electrons": 1.802, "holes": 1.134}, "r2scan_gap_at_one_k_point_ev": 2.356, "largest_force_left_ev_angstrom": 0.065, "structure_from_learned_potential": {"lattice_angstrom": [[9.567, 5.524, 0.0], [-9.567, 5.524, 0.0], [0.0, 0.0, 44.313]], "sites_fractional": [["Ga", 0.9934, 0.4998, 0.6328], ["Ga", 0.1578, 0.8325, 0.6359], ["Ga", 0.9918, 0.997, 0.634], ["Ga", 0.1549, 0.323, 0.6307], ["Ga", 0.3248, 0.6672, 0.632], ["Ga", 0.3265, 0.1588, 0.6313], ["Ga", 0.4851, 0.4939, 0.6346], ["Ga", 0.6552, 0.8231, 0.6332], ["Ga", 0.496, 0.9913, 0.633], ["Ga", 0.66, 0.3274, 0.6316], ["Ga", 0.8235, 0.6619, 0.633], ["Ga", 0.8277, 0.1625, 0.6335], ["N", 0.1575, 0.667, 0.6186], ["N", 0.3284, 0.9903, 0.6189], ["N", 0.1592, 0.1578, 0.6173], ["N", 0.3219, 0.496, 0.6191], ["N", 0.4944, 0.828, 0.6171], ["N", 0.4933, 0.3313, 0.6195], ["N", 0.6559, 0.6566, 0.619], ["N", 0.824, 0.9932, 0.6193], ["N", 0.6606, 0.161, 0.6184], ["N", 0.8255, 0.4972, 0.6184], ["N", 0.9915, 0.8299, 0.6198], ["N", 0.9916, 0.3317, 0.6186], ["Ga", 0.1658, 0.6675, 0.5748], ["Ga", 0.3326, 0.9974, 0.5748], ["Ga", 0.1655, 0.1648, 0.5739], ["Ga", 0.3326, 0.5002, 0.5746], ["Ga", 0.5, 0.8332, 0.5741], ["Ga", 0.4993, 0.3337, 0.5748], ["Ga", 0.6653, 0.6653, 0.5748], ["Ga", 0.8323, 0.9989, 0.575], ["Ga", 0.6659, 0.1654, 0.5745], ["Ga", 0.8328, 0.5001, 0.5744], ["Ga", 0.9996, 0.833, 0.5752], ["Ga", 0.9985, 0.3334, 0.5744], ["N", 0.0, 0.5, 0.5601], ["N", 0.1667, 0.8333, 0.5601], ["N", 0.0, 0.0, 0.5601], ["N", 0.1667, 0.3333, 0.5601], ["N", 0.3333, 0.6667, 0.5601], ["N", 0.3333, 0.1667, 0.5601], ["N", 0.5, 0.5, 0.5601], ["N", 0.6667, 0.8333, 0.5601], ["N", 0.5, 0.0, 0.5601], ["N", 0.6667, 0.3333, 0.5601], ["N", 0.8333, 0.6667, 0.5601], ["N", 0.8333, 0.1667, 0.5601], ["Ga", 0.0, 0.5, 0.5159], ["Ga", 0.1667, 0.8333, 0.5159], ["Ga", 0.0, 0.0, 0.5159], ["Ga", 0.1667, 0.3333, 0.5159], ["Ga", 0.3333, 0.6667, 0.5159], ["Ga", 0.3333, 0.1667, 0.5159], ["Ga", 0.5, 0.5, 0.5159], ["Ga", 0.6667, 0.8333, 0.5159], ["Ga", 0.5, 0.0, 0.5159], ["Ga", 0.6667, 0.3333, 0.5159], ["Ga", 0.8333, 0.6667, 0.5159], ["Ga", 0.8333, 0.1667, 0.5159], ["N", 0.1667, 0.6667, 0.5015], ["N", 0.3333, 1.0, 0.5015], ["N", 0.1667, 0.1667, 0.5015], ["N", 0.3333, 0.5, 0.5015], ["N", 0.5, 0.8333, 0.5015], ["N", 0.5, 0.3333, 0.5015], ["N", 0.6667, 0.6667, 0.5015], ["N", 0.8333, 1.0, 0.5015], ["N", 0.6667, 0.1667, 0.5015], ["N", 0.8333, 0.5, 0.5015], ["N", 0.0, 0.8333, 0.5015], ["N", 1.0, 0.3333, 0.5015], ["Ga", 0.1667, 0.6667, 0.4573], ["Ga", 0.3333, 1.0, 0.4573], ["Ga", 0.1667, 0.1667, 0.4573], ["Ga", 0.3333, 0.5, 0.4573], ["Ga", 0.5, 0.8333, 0.4573], ["Ga", 0.5, 0.3333, 0.4573], ["Ga", 0.6667, 0.6667, 0.4573], ["Ga", 0.8333, 1.0, 0.4573], ["Ga", 0.6667, 0.1667, 0.4573], ["Ga", 0.8333, 0.5, 0.4573], ["Ga", 0.0, 0.8333, 0.4573], ["Ga", 1.0, 0.3333, 0.4573], ["N", 0.0, 0.5, 0.4429], ["N", 0.1667, 0.8333, 0.4429], ["N", 0.0, 0.0, 0.4429], ["N", 0.1667, 0.3333, 0.4429], ["N", 0.3333, 0.6667, 0.4429], ["N", 0.3333, 0.1667, 0.4429], ["N", 0.5, 0.5, 0.4429], ["N", 0.6667, 0.8333, 0.4429], ["N", 0.5, 0.0, 0.4429], ["N", 0.6667, 0.3333, 0.4429], ["N", 0.8333, 0.6667, 0.4429], ["N", 0.8333, 0.1667, 0.4429], ["Ga", 0.0, 0.5, 0.3987], ["Ga", 0.1667, 0.8333, 0.3987], ["Ga", 0.0, 0.0, 0.3987], ["Ga", 0.1667, 0.3333, 0.3987], ["Ga", 0.3333, 0.6667, 0.3987], ["Ga", 0.3333, 0.1667, 0.3987], ["Ga", 0.5, 0.5, 0.3987], ["Ga", 0.6667, 0.8333, 0.3987], ["Ga", 0.5, 0.0, 0.3987], ["Ga", 0.6667, 0.3333, 0.3987], ["Ga", 0.8333, 0.6667, 0.3987], ["Ga", 0.8333, 0.1667, 0.3987], ["N", 0.1667, 0.6667, 0.3843], ["N", 0.3333, 1.0, 0.3843], ["N", 0.1667, 0.1667, 0.3843], ["N", 0.3333, 0.5, 0.3843], ["N", 0.5, 0.8333, 0.3843], ["N", 0.5, 0.3333, 0.3843], ["N", 0.6667, 0.6667, 0.3843], ["N", 0.8333, 1.0, 0.3843], ["N", 0.6667, 0.1667, 0.3843], ["N", 0.8333, 0.5, 0.3843], ["N", 0.0, 0.8333, 0.3843], ["N", 1.0, 0.3333, 0.3843], ["H", 0.3333, 1.0, 0.3613], ["H", 0.1667, 0.1667, 0.3613], ["H", 0.3333, 0.5, 0.3613], ["H", 0.5, 0.8333, 0.3613], ["H", 0.6667, 0.6667, 0.3613], ["H", 0.6667, 0.1667, 0.3613], ["H", 0.8333, 0.5, 0.3613], ["H", 0.0, 0.8333, 0.3613], ["H", 1.0, 0.3333, 0.3613], ["Ga", 0.0012, 0.5029, 0.9988], ["Ga", 0.1712, 0.8372, 0.9996], ["Ga", 0.999, 0.0049, 0.9995], ["Ga", 0.1672, 0.3359, 0.9996], ["Ga", 0.3348, 0.6711, 0.0038], ["Ga", 0.3329, 0.1664, 0.0022], ["Ga", 0.5007, 0.5081, 0.0001], ["Ga", 0.6685, 0.8385, 0.9996], ["Ga", 0.5044, 0.0052, 0.0005], ["Ga", 0.6689, 0.3439, 0.999], ["Ga", 0.8385, 0.6737, 0.9988], ["Ga", 0.8311, 0.1681, 0.9994], ["N", 0.1649, 0.6688, 0.0147], ["N", 0.3345, 0.001, 0.0153], ["N", 0.1665, 0.1687, 0.0144], ["N", 0.3334, 0.5017, 0.0153], ["N", 0.5035, 0.8383, 0.0156], ["N", 0.5001, 0.3393, 0.0139], ["N", 0.6705, 0.6708, 0.0135], ["N", 0.8333, 0.0027, 0.0148], ["N", 0.6684, 0.177, 0.014], ["N", 0.8369, 0.506, 0.0138], ["N", 0.0045, 0.839, 0.0137], ["N", 0.9993, 0.3361, 0.0134], ["Ga", 0.1655, 0.6668, 0.0588], ["Ga", 0.3333, 0.9995, 0.0589], ["Ga", 0.166, 0.1666, 0.0585], ["Ga", 0.3334, 0.4994, 0.059], ["Ga", 0.5014, 0.8347, 0.0591], ["Ga", 0.5007, 0.3345, 0.0584], ["Ga", 0.6678, 0.6676, 0.0581], ["Ga", 0.8334, 0.0002, 0.0585], ["Ga", 0.6672, 0.1684, 0.0581], ["Ga", 0.834, 0.5007, 0.0581], ["Ga", 0.0007, 0.8341, 0.058], ["Ga", 0.9998, 0.3337, 0.0579], ["N", 0.0, 0.5, 0.0731], ["N", 0.1667, 0.8333, 0.0731], ["N", 0.0, 0.0, 0.0731], ["N", 0.1667, 0.3333, 0.0731], ["N", 0.3333, 0.6667, 0.0731], ["N", 0.3333, 0.1667, 0.0731], ["N", 0.5, 0.5, 0.0731], ["N", 0.6667, 0.8333, 0.0731], ["N", 0.5, 0.0, 0.0731], ["N", 0.6667, 0.3333, 0.0731], ["N", 0.8333, 0.6667, 0.0731], ["N", 0.8333, 0.1667, 0.0731], ["Ga", 0.0, 0.5, 0.1172], ["Ga", 0.1667, 0.8333, 0.1172], ["Ga", 0.0, 0.0, 0.1172], ["Ga", 0.1667, 0.3333, 0.1172], ["Ga", 0.3333, 0.6667, 0.1172], ["Ga", 0.3333, 0.1667, 0.1172], ["Ga", 0.5, 0.5, 0.1172], ["Ga", 0.6667, 0.8333, 0.1172], ["Ga", 0.5, 0.0, 0.1172], ["Ga", 0.6667, 0.3333, 0.1172], ["Ga", 0.8333, 0.6667, 0.1172], ["Ga", 0.8333, 0.1667, 0.1172], ["N", 0.1667, 0.6667, 0.1317], ["N", 0.3333, 1.0, 0.1317], ["N", 0.1667, 0.1667, 0.1317], ["N", 0.3333, 0.5, 0.1317], ["N", 0.5, 0.8333, 0.1317], ["N", 0.5, 0.3333, 0.1317], ["N", 0.6667, 0.6667, 0.1317], ["N", 0.8333, 1.0, 0.1317], ["N", 0.6667, 0.1667, 0.1317], ["N", 0.8333, 0.5, 0.1317], ["N", 0.0, 0.8333, 0.1317], ["N", 1.0, 0.3333, 0.1317], ["Ga", 0.1667, 0.6667, 0.1758], ["Ga", 0.3333, 1.0, 0.1758], ["Ga", 0.1667, 0.1667, 0.1758], ["Ga", 0.3333, 0.5, 0.1758], ["Ga", 0.5, 0.8333, 0.1758], ["Ga", 0.5, 0.3333, 0.1758], ["Ga", 0.6667, 0.6667, 0.1758], ["Ga", 0.8333, 1.0, 0.1758], ["Ga", 0.6667, 0.1667, 0.1758], ["Ga", 0.8333, 0.5, 0.1758], ["Ga", 0.0, 0.8333, 0.1758], ["Ga", 1.0, 0.3333, 0.1758], ["N", 0.0, 0.5, 0.1903], ["N", 0.1667, 0.8333, 0.1903], ["N", 0.0, 0.0, 0.1903], ["N", 0.1667, 0.3333, 0.1903], ["N", 0.3333, 0.6667, 0.1903], ["N", 0.3333, 0.1667, 0.1903], ["N", 0.5, 0.5, 0.1903], ["N", 0.6667, 0.8333, 0.1903], ["N", 0.5, 0.0, 0.1903], ["N", 0.6667, 0.3333, 0.1903], ["N", 0.8333, 0.6667, 0.1903], ["N", 0.8333, 0.1667, 0.1903], ["Ga", 0.0, 0.5, 0.2344], ["Ga", 0.1667, 0.8333, 0.2344], ["Ga", 0.0, 0.0, 0.2344], ["Ga", 0.1667, 0.3333, 0.2344], ["Ga", 0.3333, 0.6667, 0.2344], ["Ga", 0.3333, 0.1667, 0.2344], ["Ga", 0.5, 0.5, 0.2344], ["Ga", 0.6667, 0.8333, 0.2344], ["Ga", 0.5, 0.0, 0.2344], ["Ga", 0.6667, 0.3333, 0.2344], ["Ga", 0.8333, 0.6667, 0.2344], ["Ga", 0.8333, 0.1667, 0.2344], ["N", 0.1667, 0.6667, 0.2489], ["N", 0.3333, 1.0, 0.2489], ["N", 0.1667, 0.1667, 0.2489], ["N", 0.3333, 0.5, 0.2489], ["N", 0.5, 0.8333, 0.2489], ["N", 0.5, 0.3333, 0.2489], ["N", 0.6667, 0.6667, 0.2489], ["N", 0.8333, 1.0, 0.2489], ["N", 0.6667, 0.1667, 0.2489], ["N", 0.8333, 0.5, 0.2489], ["N", 0.0, 0.8333, 0.2489], ["N", 1.0, 0.3333, 0.2489], ["H", 0.3333, 1.0, 0.2719], ["H", 0.1667, 0.1667, 0.2719], ["H", 0.3333, 0.5, 0.2719], ["H", 0.5, 0.8333, 0.2719], ["H", 0.6667, 0.6667, 0.2719], ["H", 0.6667, 0.1667, 0.2719], ["H", 0.8333, 0.5, 0.2719], ["H", 0.0, 0.8333, 0.2719], ["H", 1.0, 0.3333, 0.2719], ["Hf", 0.3734, 0.007, 0.9306], ["Hf", 0.9, 0.2577, 0.754], ["O", 0.0335, 0.6885, 0.9085], ["Hf", 0.1338, 0.1492, 0.758], ["O", 0.0323, 0.1991, 0.724], ["O", 0.7799, 0.9534, 0.7891], ["O", 0.9939, 0.54, 0.6737], ["O", 0.9598, 0.1898, 0.9062], ["O", 0.4232, 0.4851, 0.7381], ["Hf", 0.7068, 0.7454, 0.8767], ["O", 0.7644, 0.8009, 0.7247], ["O", 0.5948, 0.6887, 0.776], ["O", 0.5957, 0.7661, 0.6723], ["O", 0.4387, 0.4795, 0.6769], ["O", 0.3648, 0.8213, 0.9139], ["O", 0.1799, 0.4926, 0.7082], ["Hf", 0.0058, 0.8667, 0.9308], ["O", 0.0982, 0.9733, 0.7309], ["O", 0.6436, 0.4778, 0.7206], ["O", 0.8036, 0.1352, 0.9594], ["Be", 0.4846, 0.8113, 0.6855], ["O", 0.9904, 0.4966, 0.8645], ["O", 0.917, 0.7472, 0.7811], ["O", 0.9806, 0.9937, 0.9577], ["Hf", 0.8411, 0.5242, 0.9295], ["O", 0.06, 0.2693, 0.7793], ["O", 0.9302, 0.1654, 0.8409], ["O", 0.53, 0.213, 0.9159], ["O", 0.675, 0.8869, 0.8518], ["O", 0.609, 0.8386, 0.9049], ["Hf", 0.5039, 0.9036, 0.8739], ["O", 0.327, 0.1304, 0.671], ["Hf", 0.2545, 0.054, 0.8688], ["Hf", 0.9061, 0.2982, 0.873], ["Hf", 0.4933, 0.3169, 0.7473], ["O", 0.8717, 0.6929, 0.9567], ["O", 0.862, 0.8809, 0.9048], ["O", 0.2101, 0.8822, 0.7777], ["O", 0.1862, 0.8409, 0.9562], ["O", 0.6054, 0.4571, 0.7835], ["Hf", 0.6532, 0.8776, 0.7543], ["O", 0.501, 0.0084, 0.96], ["O", 0.4768, 0.8841, 0.7685], ["O", 0.3541, 0.1656, 0.9604], ["O", 0.2719, 0.4633, 0.8163], ["Hf", 0.0465, 0.6556, 0.7723], ["O", 0.8069, 0.3495, 0.9072], ["Be", 0.9788, 0.1497, 0.6876], ["O", 0.2972, 0.2187, 0.7253], ["Hf", 0.6706, 0.1494, 0.6991], ["O", 0.4923, 0.5189, 0.9566], ["O", 0.8415, 0.1589, 0.6754], ["O", 0.9634, 0.991, 0.6765], ["O", 0.8065, 0.6586, 0.6765], ["Hf", 0.1633, 0.3249, 0.9159], ["O", 0.3188, 0.8654, 0.7183], ["O", 0.6859, 0.0902, 0.8964], ["Hf", 0.7409, 0.048, 0.8222], ["Hf", 0.29, 0.0276, 0.7073], ["Hf", 0.9456, 0.6447, 0.8593], ["O", 0.1911, 0.0077, 0.9126], ["O", 0.9066, 0.4434, 0.7772], ["Hf", 0.945, 0.837, 0.7038], ["O", 0.7526, 0.2526, 0.8408], ["O", 0.0605, 0.6894, 0.818], ["O", 0.1291, 0.8419, 0.6789], ["O", 0.8368, 0.7666, 0.8407], ["O", 0.4052, 0.0163, 0.8812], ["O", 0.1441, 0.3698, 0.8668], ["O", 0.0826, 0.871, 0.8592], ["O", 0.4901, 0.7582, 0.7213], ["O", 0.5306, 0.9885, 0.8285], ["Hf", 0.1269, 0.2552, 0.8251], ["O", 0.5362, 0.9806, 0.6744], ["Hf", 0.4314, 0.4988, 0.7894], ["O", 0.005, 0.5243, 0.9559], ["O", 0.2444, 0.2075, 0.8489], ["Hf", 0.7264, 0.3417, 0.8038], ["Hf", 0.5804, 0.6307, 0.7078], ["O", 0.7387, 0.07, 0.7324], ["Hf", 0.4155, 0.9986, 0.7946], ["O", 0.3704, 0.7145, 0.8572], ["Be", 0.3667, 0.7917, 0.7431], ["Hf", 0.3532, 0.5364, 0.861], ["Hf", 0.0864, 0.8894, 0.8122], ["Hf", 0.1844, 0.6645, 0.9317], ["O", 0.3262, 0.7179, 0.6717], ["O", 0.7577, 0.1808, 0.7861], ["O", 0.6744, 0.406, 0.9579], ["Hf", 0.2583, 0.3752, 0.7035], ["O", 0.7843, 0.5197, 0.8271], ["O", 0.7823, 0.6008, 0.8919], ["O", 0.293, 0.0143, 0.8256], ["O", 0.5293, 0.2011, 0.7825], ["O", 0.0757, 0.0592, 0.7992], ["O", 0.8219, 0.3353, 0.7225], ["Be", 0.6661, 0.212, 0.9087], ["Hf", 0.7353, 0.6574, 0.8041], ["O", 0.5335, 0.5752, 0.8311], ["O", 0.6523, 0.8274, 0.958], ["Hf", 0.4706, 0.3348, 0.9371], ["O", 0.3233, 0.2879, 0.7792], ["O", 0.5013, 0.1605, 0.722], ["Hf", 0.1669, 0.6659, 0.7028], ["O", 0.258, 0.5402, 0.9111], ["O", 0.6908, 0.3202, 0.6728], ["O", 0.3295, 0.6692, 0.9624], ["O", 0.3263, 0.3046, 0.9067], ["O", 0.9781, 0.6578, 0.7251], ["Hf", 0.8174, 0.491, 0.6995], ["O", 0.167, 0.3302, 0.9589], ["Hf", 0.4821, 0.68, 0.9341], ["O", 0.5134, 0.5909, 0.8932], ["O", 0.2081, 0.66, 0.7507], ["O", 0.1253, 0.2663, 0.6704], ["Hf", 0.7874, 0.0149, 0.9268]]}, "structure_after_r2scan": {"lattice_angstrom": [[9.567, 5.524, 0.0], [-9.567, 5.524, 0.0], [0.0, 0.0, 44.313]], "sites_fractional": [["Ga", 0.9987, 0.5008, 0.6329], ["Ga", 0.1625, 0.833, 0.636], ["Ga", 0.996, 0.9973, 0.6341], ["Ga", 0.16, 0.324, 0.6309], ["Ga", 0.3299, 0.6682, 0.632], ["Ga", 0.3311, 0.1591, 0.6316], ["Ga", 0.4899, 0.4946, 0.6345], ["Ga", 0.66, 0.8238, 0.6332], ["Ga", 0.5009, 0.9921, 0.6334], ["Ga", 0.6646, 0.3276, 0.6322], ["Ga", 0.8278, 0.6624, 0.6333], ["Ga", 0.8327, 0.163, 0.6339], ["N", 0.1625, 0.668, 0.6187], ["N", 0.3326, 0.9907, 0.619], ["N", 0.1635, 0.1581, 0.6175], ["N", 0.3264, 0.4968, 0.6192], ["N", 0.4991, 0.8288, 0.6172], ["N", 0.498, 0.3319, 0.6196], ["N", 0.6602, 0.6571, 0.619], ["N", 0.8283, 0.9938, 0.6194], ["N", 0.6653, 0.1615, 0.6187], ["N", 0.8301, 0.4978, 0.6188], ["N", 0.9955, 0.8302, 0.62], ["N", 0.9963, 0.3324, 0.6188], ["Ga", 0.1662, 0.6677, 0.5749], ["Ga", 0.3331, 0.9975, 0.575], ["Ga", 0.166, 0.1648, 0.574], ["Ga", 0.3329, 0.5001, 0.5747], ["Ga", 0.5003, 0.8334, 0.5741], ["Ga", 0.5, 0.3338, 0.575], ["Ga", 0.6658, 0.6653, 0.5749], ["Ga", 0.8326, 0.9991, 0.5751], ["Ga", 0.6664, 0.1654, 0.5747], ["Ga", 0.8331, 0.5002, 0.5747], ["Ga", 1.0, 0.8333, 0.5753], ["Ga", 0.999, 0.3335, 0.5746], ["N", 0.0, 0.5, 0.5601], ["N", 0.1667, 0.8333, 0.5601], ["N", 0.0, 0.0, 0.5601], ["N", 0.1667, 0.3333, 0.5601], ["N", 0.3333, 0.6667, 0.5601], ["N", 0.3333, 0.1667, 0.5601], ["N", 0.5, 0.5, 0.5601], ["N", 0.6667, 0.8333, 0.5601], ["N", 0.5, 0.0, 0.5601], ["N", 0.6667, 0.3333, 0.5601], ["N", 0.8333, 0.6667, 0.5601], ["N", 0.8333, 0.1667, 0.5601], ["Ga", 0.0, 0.5, 0.5159], ["Ga", 0.1667, 0.8333, 0.5159], ["Ga", 0.0, 0.0, 0.5159], ["Ga", 0.1667, 0.3333, 0.5159], ["Ga", 0.3333, 0.6667, 0.5159], ["Ga", 0.3333, 0.1667, 0.5159], ["Ga", 0.5, 0.5, 0.5159], ["Ga", 0.6667, 0.8333, 0.5159], ["Ga", 0.5, 0.0, 0.5159], ["Ga", 0.6667, 0.3333, 0.5159], ["Ga", 0.8333, 0.6667, 0.5159], ["Ga", 0.8333, 0.1667, 0.5159], ["N", 0.1667, 0.6667, 0.5015], ["N", 0.3333, 1.0, 0.5015], ["N", 0.1667, 0.1667, 0.5015], ["N", 0.3333, 0.5, 0.5015], ["N", 0.5, 0.8333, 0.5015], ["N", 0.5, 0.3333, 0.5015], ["N", 0.6667, 0.6667, 0.5015], ["N", 0.8333, 1.0, 0.5015], ["N", 0.6667, 0.1667, 0.5015], ["N", 0.8333, 0.5, 0.5015], ["N", 0.0, 0.8333, 0.5015], ["N", 1.0, 0.3333, 0.5015], ["Ga", 0.1667, 0.6667, 0.4573], ["Ga", 0.3333, 1.0, 0.4573], ["Ga", 0.1667, 0.1667, 0.4573], ["Ga", 0.3333, 0.5, 0.4573], ["Ga", 0.5, 0.8333, 0.4573], ["Ga", 0.5, 0.3333, 0.4573], ["Ga", 0.6667, 0.6667, 0.4573], ["Ga", 0.8333, 1.0, 0.4573], ["Ga", 0.6667, 0.1667, 0.4573], ["Ga", 0.8333, 0.5, 0.4573], ["Ga", 0.0, 0.8333, 0.4573], ["Ga", 1.0, 0.3333, 0.4573], ["N", 0.0, 0.5, 0.4429], ["N", 0.1667, 0.8333, 0.4429], ["N", 0.0, 0.0, 0.4429], ["N", 0.1667, 0.3333, 0.4429], ["N", 0.3333, 0.6667, 0.4429], ["N", 0.3333, 0.1667, 0.4429], ["N", 0.5, 0.5, 0.4429], ["N", 0.6667, 0.8333, 0.4429], ["N", 0.5, 0.0, 0.4429], ["N", 0.6667, 0.3333, 0.4429], ["N", 0.8333, 0.6667, 0.4429], ["N", 0.8333, 0.1667, 0.4429], ["Ga", 0.0, 0.5, 0.3987], ["Ga", 0.1667, 0.8333, 0.3987], ["Ga", 0.0, 0.0, 0.3987], ["Ga", 0.1667, 0.3333, 0.3987], ["Ga", 0.3333, 0.6667, 0.3987], ["Ga", 0.3333, 0.1667, 0.3987], ["Ga", 0.5, 0.5, 0.3987], ["Ga", 0.6667, 0.8333, 0.3987], ["Ga", 0.5, 0.0, 0.3987], ["Ga", 0.6667, 0.3333, 0.3987], ["Ga", 0.8333, 0.6667, 0.3987], ["Ga", 0.8333, 0.1667, 0.3987], ["N", 0.1667, 0.6667, 0.3843], ["N", 0.3333, 1.0, 0.3843], ["N", 0.1667, 0.1667, 0.3843], ["N", 0.3333, 0.5, 0.3843], ["N", 0.5, 0.8333, 0.3843], ["N", 0.5, 0.3333, 0.3843], ["N", 0.6667, 0.6667, 0.3843], ["N", 0.8333, 1.0, 0.3843], ["N", 0.6667, 0.1667, 0.3843], ["N", 0.8333, 0.5, 0.3843], ["N", 0.0, 0.8333, 0.3843], ["N", 1.0, 0.3333, 0.3843], ["H", 0.3333, 1.0, 0.3613], ["H", 0.1667, 0.1667, 0.3613], ["H", 0.3333, 0.5, 0.3613], ["H", 0.5, 0.8333, 0.3613], ["H", 0.6667, 0.6667, 0.3613], ["H", 0.6667, 0.1667, 0.3613], ["H", 0.8333, 0.5, 0.3613], ["H", 0.0, 0.8333, 0.3613], ["H", 1.0, 0.3333, 0.3613], ["Ga", 0.0048, 0.5039, 0.9987], ["Ga", 0.1746, 0.8382, 0.9995], ["Ga", 0.0017, 0.0051, 0.9994], ["Ga", 0.1703, 0.3364, 0.9995], ["Ga", 0.3379, 0.6718, 0.0037], ["Ga", 0.3362, 0.1678, 0.0019], ["Ga", 0.5033, 0.5085, 0.0001], ["Ga", 0.6709, 0.839, 0.9997], ["Ga", 0.5073, 0.0061, 0.0009], ["Ga", 0.6723, 0.3451, 0.9989], ["Ga", 0.8418, 0.6745, 0.9985], ["Ga", 0.8341, 0.1681, 0.9993], ["N", 0.168, 0.6698, 0.0146], ["N", 0.3373, 0.0023, 0.0152], ["N", 0.1693, 0.1691, 0.0143], ["N", 0.3362, 0.5024, 0.0153], ["N", 0.5062, 0.839, 0.0157], ["N", 0.5035, 0.3405, 0.0139], ["N", 0.6735, 0.6713, 0.0135], ["N", 0.8361, 0.0029, 0.0149], ["N", 0.6719, 0.1781, 0.014], ["N", 0.8405, 0.5074, 0.0137], ["N", 0.0075, 0.8396, 0.0137], ["N", 0.0025, 0.3368, 0.0133], ["Ga", 0.1658, 0.667, 0.0587], ["Ga", 0.3335, 0.9996, 0.0588], ["Ga", 0.1664, 0.1666, 0.0584], ["Ga", 0.3335, 0.4994, 0.0589], ["Ga", 0.5016, 0.8347, 0.0591], ["Ga", 0.501, 0.3346, 0.0583], ["Ga", 0.6681, 0.6676, 0.058], ["Ga", 0.8337, 0.0003, 0.0585], ["Ga", 0.6677, 0.1687, 0.0581], ["Ga", 0.8345, 0.5011, 0.058], ["Ga", 0.0011, 0.8343, 0.0579], ["Ga", 0.0001, 0.3338, 0.0578], ["N", 0.0, 0.5, 0.0731], ["N", 0.1667, 0.8333, 0.0731], ["N", 0.0, 0.0, 0.0731], ["N", 0.1667, 0.3333, 0.0731], ["N", 0.3333, 0.6667, 0.0731], ["N", 0.3333, 0.1667, 0.0731], ["N", 0.5, 0.5, 0.0731], ["N", 0.6667, 0.8333, 0.0731], ["N", 0.5, 0.0, 0.0731], ["N", 0.6667, 0.3333, 0.0731], ["N", 0.8333, 0.6667, 0.0731], ["N", 0.8333, 0.1667, 0.0731], ["Ga", 0.0, 0.5, 0.1172], ["Ga", 0.1667, 0.8333, 0.1172], ["Ga", 0.0, 0.0, 0.1172], ["Ga", 0.1667, 0.3333, 0.1172], ["Ga", 0.3333, 0.6667, 0.1172], ["Ga", 0.3333, 0.1667, 0.1172], ["Ga", 0.5, 0.5, 0.1172], ["Ga", 0.6667, 0.8333, 0.1172], ["Ga", 0.5, 0.0, 0.1172], ["Ga", 0.6667, 0.3333, 0.1172], ["Ga", 0.8333, 0.6667, 0.1172], ["Ga", 0.8333, 0.1667, 0.1172], ["N", 0.1667, 0.6667, 0.1317], ["N", 0.3333, 1.0, 0.1317], ["N", 0.1667, 0.1667, 0.1317], ["N", 0.3333, 0.5, 0.1317], ["N", 0.5, 0.8333, 0.1317], ["N", 0.5, 0.3333, 0.1317], ["N", 0.6667, 0.6667, 0.1317], ["N", 0.8333, 1.0, 0.1317], ["N", 0.6667, 0.1667, 0.1317], ["N", 0.8333, 0.5, 0.1317], ["N", 0.0, 0.8333, 0.1317], ["N", 1.0, 0.3333, 0.1317], ["Ga", 0.1667, 0.6667, 0.1758], ["Ga", 0.3333, 1.0, 0.1758], ["Ga", 0.1667, 0.1667, 0.1758], ["Ga", 0.3333, 0.5, 0.1758], ["Ga", 0.5, 0.8333, 0.1758], ["Ga", 0.5, 0.3333, 0.1758], ["Ga", 0.6667, 0.6667, 0.1758], ["Ga", 0.8333, 1.0, 0.1758], ["Ga", 0.6667, 0.1667, 0.1758], ["Ga", 0.8333, 0.5, 0.1758], ["Ga", 0.0, 0.8333, 0.1758], ["Ga", 1.0, 0.3333, 0.1758], ["N", 0.0, 0.5, 0.1903], ["N", 0.1667, 0.8333, 0.1903], ["N", 0.0, 0.0, 0.1903], ["N", 0.1667, 0.3333, 0.1903], ["N", 0.3333, 0.6667, 0.1903], ["N", 0.3333, 0.1667, 0.1903], ["N", 0.5, 0.5, 0.1903], ["N", 0.6667, 0.8333, 0.1903], ["N", 0.5, 0.0, 0.1903], ["N", 0.6667, 0.3333, 0.1903], ["N", 0.8333, 0.6667, 0.1903], ["N", 0.8333, 0.1667, 0.1903], ["Ga", 0.0, 0.5, 0.2344], ["Ga", 0.1667, 0.8333, 0.2344], ["Ga", 0.0, 0.0, 0.2344], ["Ga", 0.1667, 0.3333, 0.2344], ["Ga", 0.3333, 0.6667, 0.2344], ["Ga", 0.3333, 0.1667, 0.2344], ["Ga", 0.5, 0.5, 0.2344], ["Ga", 0.6667, 0.8333, 0.2344], ["Ga", 0.5, 0.0, 0.2344], ["Ga", 0.6667, 0.3333, 0.2344], ["Ga", 0.8333, 0.6667, 0.2344], ["Ga", 0.8333, 0.1667, 0.2344], ["N", 0.1667, 0.6667, 0.2489], ["N", 0.3333, 1.0, 0.2489], ["N", 0.1667, 0.1667, 0.2489], ["N", 0.3333, 0.5, 0.2489], ["N", 0.5, 0.8333, 0.2489], ["N", 0.5, 0.3333, 0.2489], ["N", 0.6667, 0.6667, 0.2489], ["N", 0.8333, 1.0, 0.2489], ["N", 0.6667, 0.1667, 0.2489], ["N", 0.8333, 0.5, 0.2489], ["N", 0.0, 0.8333, 0.2489], ["N", 1.0, 0.3333, 0.2489], ["H", 0.3333, 1.0, 0.2719], ["H", 0.1667, 0.1667, 0.2719], ["H", 0.3333, 0.5, 0.2719], ["H", 0.5, 0.8333, 0.2719], ["H", 0.6667, 0.6667, 0.2719], ["H", 0.6667, 0.1667, 0.2719], ["H", 0.8333, 0.5, 0.2719], ["H", 0.0, 0.8333, 0.2719], ["H", 1.0, 0.3333, 0.2719], ["Hf", 0.3831, 0.0081, 0.9305], ["Hf", 0.9139, 0.2622, 0.7543], ["O", 0.0423, 0.6922, 0.9088], ["Hf", 0.1466, 0.1516, 0.7581], ["O", 0.0445, 0.2005, 0.7239], ["O", 0.7928, 0.9562, 0.789], ["O", 0.0042, 0.542, 0.6739], ["O", 0.9678, 0.1904, 0.9062], ["O", 0.4356, 0.4882, 0.738], ["Hf", 0.7164, 0.744, 0.8767], ["O", 0.7753, 0.8021, 0.725], ["O", 0.6087, 0.6916, 0.7763], ["O", 0.6065, 0.7695, 0.6726], ["O", 0.4479, 0.4814, 0.6769], ["O", 0.3762, 0.8215, 0.9144], ["O", 0.189, 0.4925, 0.7088], ["Hf", 0.0155, 0.8673, 0.9305], ["O", 0.1094, 0.9746, 0.7312], ["O", 0.655, 0.4802, 0.7207], ["O", 0.8126, 0.1336, 0.9594], ["Be", 0.4952, 0.8134, 0.6856], ["O", 0.0062, 0.5037, 0.8659], ["O", 0.9333, 0.7525, 0.7811], ["O", 0.9876, 0.9916, 0.9578], ["Hf", 0.85, 0.5243, 0.9294], ["O", 0.074, 0.272, 0.7793], ["O", 0.9434, 0.1682, 0.8411], ["O", 0.54, 0.2158, 0.9161], ["O", 0.6897, 0.8906, 0.8521], ["O", 0.6184, 0.8358, 0.9046], ["Hf", 0.5158, 0.9052, 0.8738], ["O", 0.3415, 0.1338, 0.6712], ["Hf", 0.2695, 0.0613, 0.869], ["Hf", 0.9207, 0.3042, 0.8728], ["Hf", 0.5067, 0.3192, 0.7475], ["O", 0.8803, 0.6935, 0.9567], ["O", 0.8716, 0.8813, 0.9047], ["O", 0.2267, 0.8869, 0.7779], ["O", 0.195, 0.843, 0.9564], ["O", 0.6191, 0.4597, 0.7837], ["Hf", 0.6664, 0.8796, 0.7543], ["O", 0.5083, 0.01, 0.9605], ["O", 0.4912, 0.8873, 0.7686], ["O", 0.3636, 0.1698, 0.9604], ["O", 0.286, 0.4649, 0.8166], ["Hf", 0.061, 0.6601, 0.7723], ["O", 0.817, 0.3492, 0.9073], ["Be", 0.9905, 0.153, 0.6877], ["O", 0.3106, 0.2208, 0.7256], ["Hf", 0.6816, 0.1508, 0.6997], ["O", 0.497, 0.5186, 0.9569], ["O", 0.8524, 0.1618, 0.6756], ["O", 0.9744, 0.9936, 0.6766], ["O", 0.8152, 0.6602, 0.6767], ["Hf", 0.1714, 0.3243, 0.9159], ["O", 0.3308, 0.8677, 0.7183], ["O", 0.6897, 0.0868, 0.8977], ["Hf", 0.7552, 0.05, 0.8224], ["Hf", 0.3019, 0.0298, 0.7075], ["Hf", 0.9602, 0.6511, 0.8594], ["O", 0.2016, 0.0094, 0.9126], ["O", 0.9227, 0.4478, 0.7774], ["Hf", 0.9565, 0.8392, 0.7039], ["O", 0.7665, 0.257, 0.8412], ["O", 0.0746, 0.6941, 0.8182], ["O", 0.1389, 0.8448, 0.6789], ["O", 0.8486, 0.7673, 0.8409], ["O", 0.415, 0.0165, 0.8815], ["O", 0.1549, 0.3709, 0.8669], ["O", 0.0968, 0.8781, 0.8592], ["O", 0.5004, 0.7611, 0.7214], ["O", 0.5447, 0.9913, 0.8289], ["Hf", 0.1396, 0.2573, 0.8249], ["O", 0.5459, 0.9826, 0.6746], ["Hf", 0.4461, 0.5017, 0.7896], ["O", 0.0138, 0.5256, 0.9559], ["O", 0.2627, 0.2159, 0.8483], ["Hf", 0.7414, 0.3455, 0.8039], ["Hf", 0.5919, 0.6329, 0.7077], ["O", 0.7524, 0.074, 0.733], ["Hf", 0.4309, 0.0026, 0.7949], ["O", 0.3861, 0.7133, 0.8582], ["Be", 0.3823, 0.7951, 0.743], ["Hf", 0.3665, 0.5339, 0.8611], ["Hf", 0.1039, 0.8951, 0.8123], ["Hf", 0.1936, 0.6652, 0.9314], ["O", 0.3363, 0.7181, 0.6719], ["O", 0.7744, 0.1858, 0.7867], ["O", 0.6823, 0.4085, 0.9579], ["Hf", 0.2689, 0.3767, 0.7039], ["O", 0.7998, 0.5236, 0.8271], ["O", 0.7927, 0.6015, 0.8918], ["O", 0.3092, 0.0193, 0.8261], ["O", 0.5441, 0.2043, 0.7828], ["O", 0.091, 0.0635, 0.7993], ["O", 0.8304, 0.3377, 0.7233], ["Be", 0.6754, 0.2129, 0.9086], ["Hf", 0.7513, 0.6608, 0.8038], ["O", 0.547, 0.5765, 0.8316], ["O", 0.6562, 0.8261, 0.9582], ["Hf", 0.4782, 0.3365, 0.9367], ["O", 0.3372, 0.291, 0.7793], ["O", 0.5125, 0.1605, 0.7225], ["Hf", 0.1788, 0.6673, 0.7031], ["O", 0.2667, 0.5396, 0.9116], ["O", 0.7018, 0.3219, 0.6731], ["O", 0.3351, 0.6693, 0.9626], ["O", 0.3328, 0.3023, 0.9061], ["O", 0.9893, 0.6594, 0.7254], ["Hf", 0.8282, 0.4925, 0.6999], ["O", 0.1766, 0.3291, 0.9589], ["Hf", 0.4879, 0.6798, 0.9337], ["O", 0.5235, 0.5872, 0.8939], ["O", 0.2224, 0.6643, 0.7509], ["O", 0.1367, 0.2697, 0.6706], ["Hf", 0.7957, 0.0136, 0.9267]]}, "definitions": "The barrier for holes is the channel's valence edge less the insulator's, and that for electrons is the insulator's conduction edge less the channel's. By our own rule, the glass's valence edge passes over one filled level for every 20 anions, which in oxides usually puts it 0.2 to 0.7 eV under the highest, and with nitrogen can put it further. Its conduction edge passes over up to as many empty levels that are spread over fewer than ten atoms.", "run_times": ["r²SCAN and HSE06 on the channel's crystal (4 atoms): 11 s on 16 vCPUs (Intel Xeon).", "melt, quench and vibrations of the glass with PET-MAD, 6 runs (104 atoms): 2,281 to 2,843 s each on 4 vCPUs (AMD EPYC).", "r²SCAN relaxation of the glass in the DFT code, 6 runs (104 atoms): 133 to 531 s each on 16 vCPUs (AMD EPYC).", "levels of the glass in the DFT code, once with HSE06 and twice with dielectric-dependent PBE0, 6 runs (104 atoms): 481 to 760 s each on 16 vCPUs (AMD EPYC).", "melt and quench of the insulator on the channel with PET-MAD, 10 runs (284 atoms): 1,080 to 3,690 s each on 16 vCPUs (AMD EPYC).", "r²SCAN relaxation of the stack in the DFT code, 10 runs (374 atoms): 522 to 1,413 s each on 16 vCPUs (AMD EPYC, Intel Xeon)."]}